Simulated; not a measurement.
{"material": "amorphous La₀.₆Zr₀.₄O₁.₇ on GaN", "family": "amorphous insulators on GaN and silicon carbide", "design": {"channel": "GaN", "host": "La", "guest": "Zr", "share": 0.4, "nitrogen": 0}, "what": "one cell of amorphous La₀.₆Zr₀.₄O₁.₇", "formula": "La22Zr15O63", "method": "Quenched from the melt with the learned potential PET-MAD, which also gave the vibrations, and relaxed with its cell in r²SCAN (our DFT code). The gap with vibrations is from one snapshot, so its difference from the gap at rest is noisy. A gap is at Γ. It passes over one filled level for every 20 anions, and up to as many empty ones that are spread over fewer than ten atoms. The optical permittivity is from r²SCAN in VASP.", "check_against_measurements": {"summary": "Barriers for holes were compared with 18 photoemission values from three groups, mostly of simple oxides on GaN. A change of insulator within one group's values was 0.63 eV off, against 1.03 eV for predicting no change, but among the metal oxides alone it was hardly better than predicting no change. Barriers for electrons failed the same check (1.6 eV off, no better than no change), and oxynitrides, the interface's own dipole and the other properties are unchecked.", "properties": {"barrier for holes": {"bar": "missed, with an error in a change of 0.63 eV, where 0.5 was allowed and predicting no change gives 1.03", "least_change_taken_as_resolved": "0.65 eV"}}, "failed": {"barrier for electrons": "an error in a change of 1.63 eV, against a bar of 0.50 and 1.60 for predicting no change"}}, "known_limit": "Against 12 measured cases on GaN and SiC, ten of this method's conduction edges were within about 0.8 eV, as often high as low. MgO's was about 3 eV too low, and that of an oxide of Al and Ti 1.5 eV too high. So a change in the barrier for electrons between insulators was no better than predicting none.", "caveats": ["By our own rule, a cell is partly crystallised if its cations' strongest Bragg peak is over half a perfect crystal's. Glassy ones have 0.15 to 0.4 of it, and some lie between.", "The hybrid's gaps of these glasses can miss those of real films by about 2 eV either way. Silica's is 9.9 eV against a measured 8.9 (Afanas'ev and Stesmans, 2000), and MgO's barriers on GaN are 2.3 eV for holes and 0.1 for electrons, against a measured 1.2 and 2.8 (Supardan and colleagues, 2019)."], "quench_ps": 13.8, "partly_crystallised": false, "density_g_cm3": 5.721, "optical_permittivity_zz": 4.239, "gap_ev": {"r2scan": 4.238, "hse06": 5.31, "dielectric_dependent_pbe0": 5.939, "dielectric_dependent_pbe0_with_vibrations": 5.66}, "cations": {"La": {"anions_around": 6.955, "median_bond_angstrom": 2.491}, "Zr": {"anions_around": 5.933, "median_bond_angstrom": 2.095}}, "largest_force_left_ev_angstrom": 0.037, "structure_from_learned_potential": {"lattice_angstrom": [[11.561, 0.0, 0.0], [0.0, 11.561, 0.0], [0.0, 0.0, 11.561]], "sites_fractional": [["O", 0.0451, 0.88, 0.8878], ["La", 0.059, 0.4466, 0.3783], ["La", 0.313, 0.257, 0.3467], ["La", 0.1049, 0.4107, 0.0214], ["O", 0.9765, 0.1086, 0.5449], ["O", 0.7408, 0.4144, 0.8745], ["O", 0.4564, 0.9235, 0.2521], ["La", 0.8005, 0.7211, 0.4382], ["La", 0.0585, 0.0898, 0.8627], ["Zr", 0.5782, 0.3429, 0.8083], ["O", 0.9402, 0.7415, 0.0464], ["O", 0.8595, 0.521, 0.3183], ["La", 0.3474, 0.089, 0.6792], ["Zr", 0.5609, 0.8802, 0.7105], ["O", 0.6972, 0.9591, 0.7899], ["O", 0.8155, 0.587, 0.5813], ["O", 0.7887, 0.1752, 0.2305], ["O", 0.4298, 0.3882, 0.4754], ["La", 0.3162, 0.4282, 0.6704], ["O", 0.1137, 0.4085, 0.5844], ["Zr", 0.3059, 0.9037, 0.3381], ["La", 0.7912, 0.1164, 0.6838], ["O", 0.6163, 0.5848, 0.4142], ["O", 0.2648, 0.4902, 0.3454], ["O", 0.3762, 0.9408, 0.49], ["Zr", 0.6887, 0.4919, 0.2812], ["O", 0.4952, 0.4969, 0.7725], ["Zr", 0.9193, 0.6115, 0.166], ["O", 0.1831, 0.702, 0.9959], ["La", 0.7914, 0.9775, 0.1614], ["O", 0.2464, 0.2021, 0.5312], ["O", 0.6878, 0.3683, 0.655], ["Zr", 0.0969, 0.8464, 0.0463], ["O", 0.9948, 0.9522, 0.151], ["O", 0.5988, 0.0991, 0.1031], ["O", 0.0007, 0.0746, 0.3161], ["O", 0.8265, 0.0627, 0.9754], ["La", 0.6166, 0.5931, 0.6336], ["O", 0.2547, 0.0661, 0.2511], ["O", 0.3999, 0.8038, 0.0534], ["O", 0.3026, 0.4822, 0.0509], ["Zr", 0.031, 0.9337, 0.5988], ["Zr", 0.8796, 0.1723, 0.3998], ["O", 0.1936, 0.2338, 0.7619], ["O", 0.9379, 0.3158, 0.4623], ["O", 0.4564, 0.2695, 0.6991], ["La", 0.8403, 0.8431, 0.8715], ["O", 0.5124, 0.1534, 0.36], ["O", 0.1269, 0.2793, 0.2479], ["La", 0.2624, 0.6381, 0.1811], ["O", 0.3494, 0.7247, 0.3605], ["O", 0.1538, 0.0225, 0.6851], ["Zr", 0.0275, 0.888, 0.3246], ["O", 0.1792, 0.0188, 0.0311], ["O", 0.5496, 0.0429, 0.6234], ["O", 0.9159, 0.8896, 0.463], ["O", 0.4919, 0.5488, 0.2313], ["O", 0.9527, 0.7358, 0.2955], ["O", 0.1762, 0.8294, 0.2201], ["La", 0.8141, 0.2778, 0.0148], ["O", 0.7339, 0.6285, 0.1625], ["O", 0.6003, 0.7283, 0.8003], ["O", 0.6273, 0.8065, 0.5664], ["O", 0.0457, 0.4704, 0.8486], ["O", 0.4436, 0.301, 0.1963], ["La", 0.7272, 0.5885, 0.9542], ["Zr", 0.4241, 0.5491, 0.4005], ["La", 0.5781, 0.2601, 0.5276], ["Zr", 0.0988, 0.1199, 0.1729], ["O", 0.4937, 0.32, 0.9554], ["La", 0.0773, 0.6645, 0.8176], ["Zr", 0.0923, 0.2357, 0.6163], ["O", 0.9473, 0.2376, 0.7424], ["La", 0.8861, 0.4471, 0.7092], ["O", 0.0815, 0.5442, 0.1887], ["La", 0.5624, 0.7553, 0.167], ["O", 0.1517, 0.896, 0.4463], ["O", 0.6679, 0.3376, 0.3596], ["La", 0.2814, 0.7591, 0.5856], ["O", 0.6952, 0.8556, 0.2986], ["O", 0.4745, 0.0146, 0.8848], ["La", 0.4047, 0.6813, 0.8801], ["O", 0.6564, 0.3822, 0.1342], ["O", 0.8618, 0.6483, 0.8156], ["O", 0.6795, 0.193, 0.85], ["O", 0.2613, 0.6151, 0.7471], ["O", 0.9174, 0.9697, 0.7271], ["O", 0.4135, 0.6038, 0.5653], ["Zr", 0.6032, 0.2288, 0.2296], ["O", 0.5335, 0.5884, 0.0092], ["O", 0.3909, 0.843, 0.7293], ["O", 0.7386, 0.1171, 0.4816], ["La", 0.385, 0.0018, 0.0713], ["Zr", 0.4679, 0.4343, 0.0784], ["La", 0.578, 0.9657, 0.4291], ["O", 0.0836, 0.7725, 0.6433], ["O", 0.6785, 0.8773, 0.0244], ["O", 0.8982, 0.4674, 0.0602], ["O", 0.0264, 0.2153, 0.0358], ["Zr", 0.6369, 0.0453, 0.9345]]}, "structure_after_r2scan": {"lattice_angstrom": [[11.558, 0.131, 0.092], [0.131, 11.317, 0.154], [0.092, 0.154, 12.058]], "sites_fractional": [["O", 0.0519, 0.8819, 0.8974], ["La", 0.0418, 0.4272, 0.3724], ["La", 0.3175, 0.2583, 0.3467], ["La", 0.096, 0.4193, 0.0288], ["O", 0.9771, 0.127, 0.5535], ["O", 0.7404, 0.4226, 0.8707], ["O", 0.4631, 0.9324, 0.2377], ["La", 0.8041, 0.722, 0.434], ["La", 0.0475, 0.0977, 0.8802], ["Zr", 0.5814, 0.349, 0.8044], ["O", 0.9119, 0.7699, 0.0588], ["O", 0.8529, 0.5373, 0.3199], ["La", 0.3551, 0.0919, 0.7193], ["Zr", 0.5737, 0.8823, 0.6955], ["O", 0.6889, 0.9665, 0.7874], ["O", 0.8145, 0.588, 0.5835], ["O", 0.7477, 0.0943, 0.2885], ["O", 0.4349, 0.3966, 0.4841], ["La", 0.3275, 0.4412, 0.6593], ["O", 0.0586, 0.3961, 0.5826], ["Zr", 0.3157, 0.8959, 0.3282], ["La", 0.7977, 0.132, 0.696], ["O", 0.6164, 0.5826, 0.4111], ["O", 0.2706, 0.4882, 0.3451], ["O", 0.3946, 0.9095, 0.469], ["Zr", 0.6864, 0.4853, 0.2821], ["O", 0.4946, 0.5042, 0.7598], ["Zr", 0.9094, 0.6203, 0.1697], ["O", 0.1435, 0.686, 0.0177], ["La", 0.787, 0.9458, 0.1544], ["O", 0.2496, 0.2383, 0.5385], ["O", 0.6899, 0.3582, 0.6589], ["Zr", 0.0813, 0.8489, 0.0564], ["O", 0.9918, 0.9662, 0.1605], ["O", 0.6479, 0.1227, 0.0879], ["O", 0.0212, 0.0787, 0.3247], ["O", 0.84, 0.0524, 0.9545], ["La", 0.6202, 0.5903, 0.6205], ["O", 0.2559, 0.063, 0.2495], ["O", 0.3869, 0.7975, 0.0486], ["O", 0.3054, 0.4732, 0.0604], ["Zr", 0.0327, 0.9383, 0.5959], ["Zr", 0.8732, 0.1361, 0.4087], ["O", 0.1931, 0.2161, 0.7741], ["O", 0.9046, 0.2967, 0.3724], ["O", 0.456, 0.2763, 0.7064], ["La", 0.844, 0.8525, 0.8665], ["O", 0.5056, 0.1525, 0.3687], ["O", 0.1404, 0.2857, 0.2371], ["La", 0.2516, 0.6276, 0.1811], ["O", 0.3746, 0.7192, 0.3163], ["O", 0.1693, 0.0198, 0.6554], ["Zr", 0.0367, 0.8939, 0.3251], ["O", 0.1724, 0.0247, 0.037], ["O", 0.5316, 0.0431, 0.6187], ["O", 0.9205, 0.9087, 0.4585], ["O", 0.5041, 0.5271, 0.2337], ["O", 0.9431, 0.7549, 0.2862], ["O", 0.1769, 0.8298, 0.2161], ["La", 0.799, 0.2745, 0.0044], ["O", 0.7269, 0.6231, 0.1581], ["O", 0.6074, 0.725, 0.7883], ["O", 0.6404, 0.8072, 0.5598], ["O", 0.0624, 0.4722, 0.8489], ["O", 0.4472, 0.2774, 0.1875], ["La", 0.7333, 0.5957, 0.956], ["Zr", 0.426, 0.5529, 0.3958], ["La", 0.5744, 0.2527, 0.5318], ["Zr", 0.1008, 0.1274, 0.1773], ["O", 0.5073, 0.3302, 0.9537], ["La", 0.0891, 0.6708, 0.8242], ["Zr", 0.1023, 0.2275, 0.629], ["O", 0.9509, 0.2411, 0.7574], ["La", 0.9012, 0.4562, 0.7172], ["O", 0.0664, 0.5405, 0.2018], ["La", 0.5458, 0.743, 0.1713], ["O", 0.1628, 0.8809, 0.4394], ["O", 0.6574, 0.3291, 0.357], ["La", 0.2852, 0.7836, 0.5978], ["O", 0.6881, 0.8342, 0.2971], ["O", 0.464, 0.0454, 0.901], ["La", 0.4228, 0.6848, 0.8753], ["O", 0.6686, 0.3667, 0.1425], ["O", 0.8778, 0.6534, 0.8221], ["O", 0.681, 0.1969, 0.8525], ["O", 0.274, 0.6282, 0.751], ["O", 0.9255, 0.9695, 0.7241], ["O", 0.4028, 0.6182, 0.5502], ["Zr", 0.6082, 0.2153, 0.2372], ["O", 0.5355, 0.585, 0.0114], ["O", 0.4036, 0.861, 0.7355], ["O", 0.7355, 0.1139, 0.5141], ["La", 0.3711, 0.9984, 0.0719], ["Zr", 0.4712, 0.4251, 0.0825], ["La", 0.5876, 0.9653, 0.4184], ["O", 0.085, 0.7761, 0.6453], ["O", 0.6616, 0.8792, 0.0161], ["O", 0.8973, 0.4868, 0.0541], ["O", 0.0143, 0.2225, 0.0439], ["Zr", 0.6317, 0.0454, 0.9358]]}, "run_times": ["r²SCAN and HSE06 on the channel's crystal in our DFT code (4 atoms): 11 s on 16 vCPUs (Intel Xeon).", "melt, quench and vibrations of the glass with PET-MAD, 6 runs (100 atoms): 2,197 to 2,716 s each on 4 vCPUs (AMD EPYC).", "r²SCAN relaxation of the glass in our DFT code, 6 runs (100 atoms): 167 to 1,066 s each on 16 vCPUs (AMD EPYC, Intel Xeon).", "levels of the glass in our DFT code, once with HSE06 and twice with dielectric-dependent PBE0, 6 runs (100 atoms): 274 to 711 s each on 16 vCPUs (AMD EPYC, Intel Xeon).", "melt and quench of the insulator on the channel with PET-MAD, 10 runs (277 atoms): 741 to 1,752 s each on 16 vCPUs (AMD EPYC, Intel Xeon).", "r²SCAN relaxation of the stack in our DFT code, 10 runs (367 atoms): 676 to 1,892 s each on 16 vCPUs (Intel Xeon)."]}